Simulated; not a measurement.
{"formula": "RbTlSe", "space_group": "P3m1", "property": "refractive index and optical absorption", "method": {"name": "r²SCAN+rVV10 by independent particles, moved to HSE06's gap, without excitons, local fields, phonons or spin–orbit coupling", "program": "dft", "known_error": "In our tests on 54 crystals with direct gaps over 1.2 eV, it missed the refractive index measured below the gap by 3% on average, while Abbe numbers were about a quarter too high, and absorption near the edge was often only half the measured."}, "notes": ["The onsets share the error of HSE06's gap. In our tests on 56 compounds of Tl, Pb or Bi, HSE06 without spin–orbit coupling missed the measured gap by 0.5 eV on average, and was usually too wide.", "Coordinates of k are in the reciprocal axes of the conventional cell.", "The remaining notes are on the crystal's structure and ground state.", "The gap in r²SCAN+rVV10 is typically 20 to 30% too narrow, by our tests.", "With spin–orbit coupling a gap in r²SCAN+rVV10 is usually too narrow, so it needn't be nearer the real one than the gap without."], "caution": "Some of these results are doubtful; see the notes after them.", "structure": {"cell": {"a": 4.494, "c": 6.201}, "sites": [["Rb", "1a", 0, 0, 0], ["Tl", "1b", "1/3", "2/3", 0.4363], ["Se", "1c", "2/3", "1/3", 0.6678]], "relaxed_in": "r²SCAN+rVV10", "starting_structure": "a calculated one, made by putting other elements into a structure from the Materials Project or the Crystallography Open Database and relaxing it with the learned potential PET-OMat"}, "values": {"refractive_index_at_long_wavelengths": 2.43, "electronic_permittivity": 5.88, "refractive_index_at_589_nm": 2.87, "refractive_index_at_589_nm_by_polarisation": {"across c": 2.84, "along c": 2.93}, "birefringence_at_long_wavelengths": 0.109, "birefringence_at_589_nm": 0.09, "abbe_number": null, "onset_of_direct_absorption_at_1_per_μm_eV": 2.12, "onset_above_band_gap_eV": 0.13, "onset_of_direct_absorption_at_10_per_μm_eV": 2.71, "direct_absorption_at_589_nm_per_μm": 0, "efficiency_of_an_ideal_solar_cell_0.5_μm_thick_by_direct_absorption_percent": 18.4}, "ground_state": {"method": "r²SCAN+rVV10", "program": "dft", "energy_above_hull_meV_per_atom": 42, "magnetic_order": "none"}, "notes_on_the_results": {"notes": ["Every transition is moved up by 0.28 eV, which makes the least direct gap 2.12 eV, as in HSE06. The band gap in HSE06 is 1.98 eV, and without phonons nothing is absorbed between the two.", "The transition across r²SCAN+rVV10's least direct gap, at a point near k = (0.02, 0.01, 0.5), is allowed: its Kane energy 2|p|²/m is 1.65 eV, as a mean over polarisations (0.30 across c and 4.4 along c).", "The polarisations' onsets lie close together: their spread, from where one reaches 1 per μm to where all do, is 0.03 eV.", "Up to 9 eV, the mean ε₂, smoothed by 0.1 eV, has peaks of 10 at 4.9 eV, 8.0 at 5.6 eV and 2.0 at 8.3 eV.", "The mean index rises by 0.2797 from 656 to 486 nm, for an Abbe number of 6.7, which doesn't count, since the crystal absorbs at or near those wavelengths.", "Sunlight (AM1.5G) offers 15.0 mA/cm² above the band gap of 1.98 eV, of which a film 500 nm thick on a mirror, with no reflection at its front, absorbs 11.9 by direct transitions. With only the radiative loss of a perfect absorber with that gap, a film's efficiency would be 18.4%.", "Spin–orbit coupling, which is left out, narrows the least direct gap by 0.20 eV, and may move the onsets by as much. The absorption at 589 nm could then be much stronger.", "The remaining notes are on the crystal's structure and ground state.", "The crystal's strongest bonds, judged by their lengths, formed layers before its relaxation, and now form a three-dimensional network.", "The crystal lies 42 meV per atom above another structure of this formula, one built by analogy in space group Pnma."]}, "run_times": {"this_property": ["HSE06 single point with band energies (3 atoms, 100 k-points, bands at 4 k-points): 8 s on 16 vCPUs (AMD EPYC).", "r²SCAN+rVV10 single point with independent-particle optics (3 atoms, 240 k-points, 39 bands, k·p interpolation between the k-points): 22 s on 4 vCPUs (Intel Xeon).", "r²SCAN+rVV10 single point with independent-particle optics (3 atoms, 240 k-points, 1 k-point for the optics, 7 empty bands): 16 s on 4 vCPUs (Intel Xeon).", "Together these used 4.7 vCPU-minutes."]}}